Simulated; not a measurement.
{"formula": "NiHfTeO6", "space_group": "P-31c", "property": "magnetic ordering temperature, exchange couplings and magnons", "method": {"name": "r²SCAN+U (U = 2.4 eV on Ni) fit to collinear orders' energies, with a classical Monte Carlo", "program": "The DFT code and UppASD 6.0.2", "known_error": "On oxides and fluorides with a U it was mostly too low, and came within a quarter of the measured ordering temperature for 7 of 9 in our first test but only 1 of 11 in a second, where it gave 0.1 to 2 times the measured one, and it was far too high for a ferromagnetic iodide."}, "notes": ["These values belong to the calculated collinear order, which may well not be the real one, and another order would have others.", "The couplings are from the energies of collinear orders, with the relaxed crystal held. 11 runs were made, in cells of up to 36 atoms. The k-meshes have 24 to 48 points.", "The model leaves out anisotropy, which can hold a collinear order against a small gain.", "The Curie–Weiss temperature is much rougher than an ordering temperature, and can have the wrong sign where couplings compete.", "A coupling's neighbours are the number of such pairs that an atom of its first site has, on average.", "With the same couplings, quantum spins S would have mean-field and Curie–Weiss temperatures (S + 1)/S times as large as these classical ones.", "With a U the couplings and magnons may still be too strong. Classical spins order too low, which can hide that in the temperature.", "The values leave out spin–orbit coupling.", "The remaining notes are on the crystal's structure and ground state.", "In our tests on oxides of divalent Mn or Ni, the gap in r²SCAN with a U was mostly too narrow, by up to 1.8 eV.", "r²SCAN+U can choose the wrong magnetic order, or give one to a crystal that really has none."], "caution": "Some of these results are doubtful; see the notes after them.", "values": {"neel_temperature_K": null, "mean_field_temperature_K": null, "curie_weiss_temperature_K": -16, "model_keeps_the_order": false, "magnon_bandwidth_meV": null, "mean_spins_with_what_they_induce_μB": {"Ni": 2.0}, "chief_couplings": [{"pair": "Ni–Ni", "distance_Å": 4.4, "neighbours": 2, "spins": "opposed", "J_meV": 0.03}, {"pair": "Ni–Ni", "distance_Å": 5.25, "neighbours": 6, "spins": "parallel", "J_meV": -0.03}, {"pair": "Ni–Ni", "distance_Å": 6.85, "neighbours": 6, "spins": "opposed", "J_meV": -0.66}]}, "structure": {"cell": {"a": 5.247, "c": 8.796}, "sites": [["Ni", "2b", 0, 0, 0], ["Hf", "2c", "1/3", "2/3", 0.25], ["Te", "2d", "2/3", "1/3", 0.25], ["O", "12i", 0.0222, 0.3596, 0.6305]], "relaxed_in": "r²SCAN+U (U = 2.4 eV on Ni)", "starting_structure": "a calculated one from the Alexandria database"}, "ground_state": {"method": "r²SCAN+U", "program": "dft", "energy_above_hull_meV_per_atom": 129, "magnetic_order": "antiferromagnetic"}, "notes_on_the_results": {"notes": ["They are fitted to E = −Σ J e·e over pairs of unit vectors, so a positive J favours parallel spins. There are 4 couplings, out to 8.8 Å, which take in those of longer bonds. Of the couplings, 1 is too small to tell from none, and taken as none. The fit has no separate term for one bond within that reach, at 6.85 Å, so its coupling is either missing or taken in by others. The fit misses the energies by 0.01 meV per spin, where those energies span 3.9 meV per spin.", "All of one atom's couplings add up to: Ni +3.71 meV. In such a sum each counts as positive where it favours this order. In the model, parallel spins lie 3.9 meV per spin above this order, with the structure held.", "Cooled in UppASD, the model ends in a spiral or canted state, 0.17 meV per spin below this order. That gain is 8.5% of the cooled state's energy. In that state the Ni–Ni pairs at 4.40 Å that are opposed in this order have a mean cosine of +0.50, and the Ni–Ni pairs at 5.25 Å that are parallel in this order have a mean cosine of −0.50.", "In a classical Monte Carlo (UppASD) the cooled state orders at 12 K, against 16 K in mean field. Since that state isn't the collinear order that was calculated, neither of its temperatures is given as a value."]}, "run_times": {"this_property": ["r²SCAN+U single point, 2 runs (18 atoms, 48 k-points, spin-polarised): 15 to 18 s each on 4 vCPUs (AMD EPYC).", "r²SCAN+U single point, 9 runs (36 atoms, spin-polarised): from 14 s to 25 s (both of those: 24 k-points) on 16 vCPUs (AMD EPYC), summing to 2.8 min.", "UppASD, classical Heisenberg Monte Carlo temperature scan with the model's ground state (2 spins and 14 couplings per cell, supercells of some thousands of spins): 28 s on 16 vCPUs (AMD EPYC).", "Together these used 54 vCPU-minutes."]}}